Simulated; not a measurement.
{"title": "A matched pair for the selective deposition of Mo: MoCl₅, with aniline as the inhibitor, on Mo(110) and on La₂O₃", "precursor": "MoCl₅ [molybdenum pentachloride]", "inhibitor": "aniline", "co-reactant": "H₂ [hydrogen]", "series": ["Selective deposition: MoCl₅ [molybdenum pentachloride], after aniline, on two surfaces. The first is bare Mo(110), and the second is each member in turn"], "method": "Plane-wave PAW DFT, on periodic slabs. Learned potentials quenched any glass and proposed the poses and paths, and r²SCAN+rVV10 refined the lowest, so it gives the structures, bond lengths and charges. The other functionals' energies are single points on those structures, with hybrids only where the slab has a gap. A lower pose or path may exist, and only a few sorts of first reaction were searched. On a layer those were up to three sorts at what is left of the surface, and one attack on the inhibitor.", "known_errors": "Such calculations failed our test of whether they predict a measured selectivity. A kinetic rule, which we fixed beforehand, turned their energies into a call of growth on one surface, on the other, or with no selectivity. It was right for 22 of 50 published cases (44%), where always saying “no selectivity” is right for 25. Of the 25 selective cases it got 6 and had 3 backwards, and it called 9 of the other 25 selective. Where all the functionals agreed it was right for 19 of 38. On 24 further cases it got 11, as does that same guess. This tests the slabs, the energies and that rule together, and says nothing of any one energy's accuracy. The simpler comparisons of rates that are given here weren't tested themselves, and neither they nor the methods' agreement should be read as a forecast of whether or where a film grows. Each surface is one small, ideal patch, which is taken to stay as it is. A rate is that of the most reactive site that was found, however scarce, so a face with few such sites can seem as reactive as one with many. Steps, grain boundaries, dirt, later reactions, the precursor's decomposition in the gas and the growth of nuclei are left out, so a ratio of first steps' rates isn't a film's selectivity. This method's transition states missed our check against measurements: r²SCAN+rVV10 put 18 of 19, mostly of small molecules on silicon and metals, lower against the gas than experiments do, and was off by 0.38 eV on average (76% of their mean size, or 3.7 decades in a rate at 250 °C), and rev-vdW-DF2 by 0.30 eV (59%). A second check judged r²SCAN+rVV10's mean errors by pass marks that we fixed beforehand. Its measurements are mostly of small molecules, and its desorptions mostly of weakly bound ones, near 200 K. The 55 free-energy barriers to desorption from metals were 22% off, mostly too high, which passes, but is no better than guessing one value for all (rev-vdW-DF2 was 30% off, mostly too low, and misses). Without Au and Ag r²SCAN+rVV10's error is 32%, which would miss. The 31 on bare oxides and graphite were 18% off, which passes (rev-vdW-DF2 was 29% off, and misses). The 20 prefactors of desorption were 1.5 decades off, mostly too high, which only just passes, but is no better than guessing one value for all. The 16 free-energy barriers to a first reaction on metals were 26% off, mostly too low, which misses (rev-vdW-DF2 was 26% off, mostly too low, and misses). The 14 free-energy barriers to a layer's decomposition on metals were 51% off, mostly too high, which misses, and is no better than guessing one value for all (rev-vdW-DF2 was 50% off, and misses). The worst was four times too high, in a perfect layer that left its fragments no free site, and 3 more layers gave no value. The 10 chances that a precursor reacts at a collision were 4.2 decades off, too high in 8, which misses, and is no better than guessing one value for all (rev-vdW-DF2 was 4.0 decades off, too high in 8, and misses). About half of those references are our estimates from the dose that saturates a face, whereas the calculation is for its best site. The 12 chances that H₂ or CH₄ reacts at a collision with a metal were 1.6 decades off, too high in 12, which passes (rev-vdW-DF2 was 1.0 decades off, too high in 10, and passes). The 43 full layers' densities were 27% off, which misses. On metals the outcome was right for 42 of 43 molecules that react on heating, and 18 of 27 that leave whole, which misses. Another 5 of its slowest cases hadn't ended. No rate was checked for a precursor of Mo, Ru or Hf, on a native oxide, or for any precursor on a layer. The La₂O₃ slab isn't in its lowest form. The values here count from the slab as it was prepared, unless they say otherwise. We didn't test whether a state has taken a lower form.", "definitions": "Energies are electronic ones, in eV, with no zero-point term. A binding energy, a top and a reaction energy count from the surface and the molecule apart, and are negative where they lie lower. A reaction's top is its highest saddle, or what stands in for one, and its products may lie higher still. Its barrier is that top above the whole molecule's bound state, as it's given. No barrier was searched between that state and the gas or a path's start, so the desorption barrier is taken as the binding's size. A reaction's values are those of the site where its path was followed, and its product may lie lower at another. A table of the fastest reaction's rates takes each method's own fastest at each temperature. But on a layer each reaction's way in from the gas was followed too, and gives the top where it's the harder step. A layer's loss counts from the intact layer, with any co-reactant apart. It's that of one of the better-held molecules, so a weaker one may go sooner, and the last ones later. A method that has no value for it is given r²SCAN+rVV10's in the fates. Those and the uptakes are a freshly dosed layer's, before any co-reactant. A star marks what is bound to the surface, and ·H a molecule or ligand that has taken up a hydrogen.", "rates": {"about": "Rates are by transition-state theory, from each named method's energies on r²SCAN+rVV10's structures, with a value for each temperature. The spread is the range of the methods' logarithms. rev-vdW-DF2 and optB88-vdW are close kin, so their agreement shows little. Gases are ideal, with their translation, rigid rotation, symmetry number and spin. Calculated vibrations are r²SCAN+rVV10's harmonic ones, of the whole molecule and of the surface's light atoms that it engages. A small imaginary one counts as real, and any under 50 cm⁻¹ is raised to that. Vibrations from the clean face are r²SCAN+rVV10's harmonic ones for the same sort of state without the inhibitor, so they leave out any entropy that crowding takes. Estimated vibrations come from a rule of ours, which turns a gas's rigid motions into soft vibrations and is fitted to calculated ones, so their prefactors are only typical ones. On 919 calculated states, most of them outside that fit, it misses the free energy's thermal part by 12% on average (about 13-fold in a rate at 280 °C), and by far more with bulky ligands, so it's shifted to match a like calculated state where there is one. Every site is taken to cover 0.2 nm², to match the calculated one, to ignore its neighbours and to trap each molecule that strikes it while it's empty. Desorption follows from that by detailed balance. “At once” marks a constant over kT/h, about 10¹³ s⁻¹, where this theory fails and no spread is given. A reaction's rate is how fast an unreacted site is converted for good, if that were its only reaction. A product can fall back until its by-product leaves, or until a further step uses it up, which is assumed to take a second. Only the time that a site spends unreacted is counted, so a rate can exceed that step's. A reaction with no barrier, whose product lies below the bound molecule, is taken straight from the gas, with no wait as that molecule, so its rate is an upper limit. A layer's group that leaves as a molecule counts as lost only once it's in the gas. An H atom that splits off an arriving molecule on a metal is assumed not to return. The rate includes the wait for a molecule, so it can't exceed the collisions, and methods that all reach that limit may still differ on the barrier. Tunnelling, other conformers and a weakly bound molecule's free gliding are left out, so the spread isn't the whole error. These are single steps on an ideal face, and not rates of growth.", "celsius": [250, 400, 550], "pressures_Pa": {"precursor": 10, "inhibitor": 100, "co-reactant": 100}}, "surfaces": {"Mo(110)": {"is": "bare Mo(110)", "work_function_eV": {"r²SCAN+rVV10": 4.74}}, "La₂O₃": {"is": "hydroxylated hexagonal La₂O₃(0001), with 10.0 OH per nm²", "note": "The ending has many forms. This is the lowest that a search found in this cell, and an adsorbate may bring about a lower one.", "slab's_band_edges_from_the_vacuum_eV": {"r²SCAN+rVV10": {"highest_filled": -4.61, "lowest_empty": -0.85}, "HSE06-D3(BJ)": {"highest_filled": -5.22, "lowest_empty": -0.83}}}}, "precursor_on_the_clean_surfaces": {"Mo(110)": {"doubts": ["Some of these results are doubtful; see the notes after them."], "whole_molecule": {"held_by": "4 bonds between its Mo and the face's Mo and 8 bonds between its Cl and the face's Mo", "shortest_distances_Å": {"its Mo to the face's Mo": 2.58, "its Cl to the face's Mo": 2.41}, "its_most_stretched_bond": "Mo–Cl, by 16%", "bader_charge_of_the_bound_molecule_e": -1.8, "binding_energy_eV": {"r²SCAN+rVV10": -6.78, "rev-vdW-DF2": -6.31, "optB88-vdW": -6.23, "spread": "0.55 eV (8%)"}, "vibrations": "calculated", "desorption": {"log10_prefactor_per_second_at_400_C": 17.4, "log10_rate_constant_per_second": {"r²SCAN+rVV10": [-46.6, -32.3, -23.3], "rev-vdW-DF2": [-42.0, -28.8, -20.4], "optB88-vdW": [-41.3, -28.2, -19.9], "spread": [5.3, 4.1, 3.4]}}}, "fastest_reaction_by_r²SCAN+rVV10_at_400_C": {"equation": "MoCl₅ → MoCl₄* + Cl*", "doubts": ["Some of these results are doubtful; see the notes after them."], "sort": "scission of its Mo–Cl bond", "bader_charge_of_the_gas's_atoms_at_its_end_e": -2.19, "reaction_energy_eV": {"r²SCAN+rVV10": -7.56, "rev-vdW-DF2": -6.98, "optB88-vdW": -6.85, "spread": "0.71 eV (9%)"}, "vibrations": "calculated", "notes_on_the_results": {"doubts": ["No barrier was found on the path to its product, so its rate is an upper limit."]}}, "notes_on_the_results": {"doubts": ["The search for poses also met a reacted state (MoCl₅ → MoCl₃* + Cl* + Cl*) at about -7.7 eV in r²SCAN+rVV10, below the bound molecule and every product on the surface that is given. No path to it is given, so the molecule may be held more firmly than these values and rates suggest."]}}}, "inhibitor_on_the_clean_surfaces": {"Mo(110)": {"whole_molecule": {"held_by": "10 bonds between its C and the face's Mo and 1 bond between its N and the face's Mo", "shortest_distances_Å": {"its C to the face's Mo": 2.2, "its N to the face's Mo": 2.3}, "its_most_stretched_bond": "C–C, by 5%", "bader_charge_of_the_bound_molecule_e": -0.97, "binding_energy_eV": {"r²SCAN+rVV10": -3.47, "rev-vdW-DF2": -3.16, "optB88-vdW": -2.94, "spread": "0.53 eV (15%)"}, "vibrations": "calculated", "desorption": {"log10_prefactor_per_second_at_400_C": 18.8, "log10_rate_constant_per_second": {"r²SCAN+rVV10": [-14.3, -6.9, -2.2], "rev-vdW-DF2": [-11.3, -4.6, -0.3], "optB88-vdW": [-9.2, -2.9, 1.0], "spread": [5.1, 4.0, 3.2]}}}, "fastest_reaction_by_r²SCAN+rVV10_at_400_C": {"equation": "aniline → NHPh* + H*, by N–H scission", "doubts": ["Some of these results are doubtful; see the notes after them."], "sort": "scission of its N–H bond", "lengths_at_its_top_Å": {"N–H, parting": 1.4}, "bader_charge_of_the_gas's_atoms_at_its_end_e": -1.69, "reaction_energy_eV": {"r²SCAN+rVV10": -3.72, "rev-vdW-DF2": -3.34, "optB88-vdW": -3.16, "spread": "0.56 eV (15%)"}, "vibrations": "calculated", "log10_prefactor_per_second_at_400_C": 13.5, "notes_on_the_results": {"doubts": ["By r²SCAN+rVV10 at 400 °C its H could return within a second, so its rate holds only if that H is carried off.", "Its reaction energy is that of a lower form of the product, to which no way was calculated."]}}, "other_reactions": [{"equation": "aniline → C₆H₆N* + H*, by C–H scission", "r²SCAN+rVV10": {"reaction_energy_eV": -3.48}}]}, "La₂O₃": {"cell": "1.20 nm², 108 atoms before the gas, 1×1 k-points and 540 eV", "doubts": ["Some of these results are doubtful; see the notes after them."], "whole_molecule": {"held_by": "1 bond between its N and the face's La and 1 hydrogen bond between its H and the face's O", "shortest_distances_Å": {"its N to the face's La": 2.86, "its H to the face's O": 1.85}, "bader_charge_of_the_bound_molecule_e": -0.01, "binding_energy_eV": {"r²SCAN+rVV10": -1.12, "rev-vdW-DF2": -0.91, "optB88-vdW": -1.11, "HSE06-D3(BJ)": -1.3, "ωB97M-V": -1.14, "spread": "0.39 eV (35%)"}, "vibrations": "calculated", "desorption": {"log10_prefactor_per_second_at_400_C": 17.6, "log10_rate_constant_per_second": {"r²SCAN+rVV10": [7.9, 10.1, 11.4], "rev-vdW-DF2": [10.0, 11.7, 12.7], "optB88-vdW": [8.0, 10.2, 11.5], "HSE06-D3(BJ)": [6.2, 8.8, 10.4], "ωB97M-V": [7.7, 9.9, 11.3], "spread": [3.8, 2.9, 2.3]}}}, "fastest_reaction_by_r²SCAN+rVV10_at_400_C": {"equation": "OH* + aniline → NHPh* + H₂O", "sort": "condensation of its N–H with the face's O–H group", "lengths_at_its_top_Å": {"N–H, parting": 1.42, "H–O, forming": 1.12, "La–N, forming": 2.87}, "desorption_barrier_of_the_by_product_eV": {"r²SCAN+rVV10": 1.38, "rev-vdW-DF2": 1.27, "optB88-vdW": 1.32, "HSE06-D3(BJ)": 1.35, "ωB97M-V": 1.28, "spread": "0.11 eV (8%)"}, "vibrations": "calculated", "log10_prefactor_per_second_at_400_C": 12.6}, "other_reactions": [{"equation": "aniline → NHPh* + H*, by N–H scission", "doubts": ["Some of these results are doubtful; see the notes after them."], "r²SCAN+rVV10": {"reaction_energy_eV": -0.76}, "notes_on_the_results": {"doubts": ["At 400 °C its product mostly falls back.", "Its product is only a shoulder just past the saddle, and no settled form of it was found."]}}], "notes_on_the_results": {"doubts": ["The face has rearranged under the bound molecule, in that 2 of its La–O bonds parted. The binding includes that, and no barrier to it was searched for."]}}}, "inhibitor_layers": {"Mo(110)": {"form": "a layer of C₆H₆N from aniline, held by N–Mo and C–Mo bonds (aniline → C₆H₆N* + ½ H₂)", "molecules_in_the_cell": 4, "molecules_per_nm2": 2.6, "height_Å": 2.8, "bonds_to_the_face": {"N–Mo": {"for_each_molecule": 2.2, "mean_Å": 2.29}, "C–Mo": {"for_each_molecule": 9.5, "mean_Å": 2.43}}, "share_of_the_face_hidden_from_above": 0.93, "widest_opening_from_above_Å": 1.1, "widest_opening_with_one_missing_Å": 4.7, "energy_of_adding_the_first_eV": {"r²SCAN+rVV10": -3.3, "rev-vdW-DF2": -3.06, "optB88-vdW": -2.84, "spread": "0.46 eV (14%)"}, "loss_by_H₂": {"equation": "C₆H₆N* + H₂ → aniline + H*", "doubts": ["Some of these results are doubtful; see the notes after them."], "note": "In r²SCAN+rVV10 its top is crossed far faster than this, and the rate is set by the escape of what leaves.", "reaction_energy_with_the_by_product_adsorbed_eV": {"r²SCAN+rVV10": -0.27, "rev-vdW-DF2": -0.11, "optB88-vdW": -0.04, "spread": "0.23 eV (85%)"}, "reaction_energy_with_the_by_product_in_the_gas_eV": {"r²SCAN+rVV10": 2.42, "rev-vdW-DF2": 2.2, "optB88-vdW": 2.02, "spread": "0.40 eV (17%)"}, "the_same_with_the_product_settled_to_a_lower_form_which_the_rates_do_not_use_eV": {"r²SCAN+rVV10": 2.03, "rev-vdW-DF2": 1.83, "optB88-vdW": 1.66, "spread": "0.37 eV (18%)"}, "vibrations": "calculated", "notes_on_the_results": {"doubts": ["A stretch of its way has no located saddle, and a higher one may lie there.", "One of its bonds parts where no saddle was located, so its saddle is that of another stage.", "The layer is crowded, in that its weakest molecule gains 0.5 eV less than a lone one in r²SCAN+rVV10. Any one molecule's loss can relieve that, so a fast loss may only thin the layer."]}}}, "La₂O₃": {"form": "a layer of C₆H₆N from aniline, held by N–La bonds, in place of some of the face's OH (aniline + OH* → C₆H₆N* + H₂O)", "doubts": ["Some of these results are doubtful; see the notes after them."], "molecules_in_the_cell": 4, "molecules_per_nm2": 3.3, "height_Å": 4.2, "bonds_to_the_face": {"N–La": {"for_each_molecule": 2.0, "mean_Å": 2.72}, "C–La": {"for_each_molecule": 0.2, "mean_Å": 3.1}}, "hydrogen_bonds": {"its N–H to the face's O": {"for_each_molecule": 0.2, "mean_Å": 2.06}}, "share_of_the_face_hidden_from_above": 0.91, "widest_opening_from_above_Å": 1.4, "widest_opening_with_one_missing_Å": 2.7, "face's_protons_left_in_the_cell": {"O–H": 8}, "energy_of_adding_the_first_eV": {"r²SCAN+rVV10": 0.17, "rev-vdW-DF2": 0.25, "optB88-vdW": 0.14, "HSE06-D3(BJ)": -0.07, "ωB97M-V": 0.16, "spread": "0.32 eV (188%)"}, "loss_by_heat": {"equation": "C₆H₆N* + H* → aniline", "doubts": ["Some of these results are doubtful; see the notes after them."], "reaction_energy_with_the_by_product_in_the_gas_eV": {"r²SCAN+rVV10": 1.44, "rev-vdW-DF2": 1.2, "optB88-vdW": 1.45, "ωB97M-V": 1.7}, "vibrations": "calculated", "log10_rate_per_molecule_per_second": {"r²SCAN+rVV10": [5.0, 7.7, 9.1], "rev-vdW-DF2": [7.1, 8.8, 9.6], "optB88-vdW": [4.9, 7.7, 9.3], "HSE06-D3(BJ)": [3.5, 6.6, 8.3], "ωB97M-V": [2.5, 5.9, 7.9], "spread": [4.6, 2.9, 1.7]}, "notes_on_the_results": {"doubts": ["Bonds other than its own changed too, and the energies include that.", "The layer is crowded, in that its weakest molecule gains 0.5 eV less than a lone one in r²SCAN+rVV10. Any one molecule's loss can relieve that, so a fast loss may only thin the layer."]}}, "notes_on_the_results": {"doubts": ["At 200 °C, with the inhibitor at 100 Pa and what it gives off at 0.1 Pa, this layer's free energy is about 0.8 eV a cell above that of the clean face, by r²SCAN+rVV10 and a lone molecule's thermal terms. So it would fill only with more of the inhibitor, or less of that gas.", "Its first molecule's energy is +0.17 eV in r²SCAN+rVV10, where the separate calculation of its reactions on the clean face gave +0.62, at another site or in another pose or cell."]}}}, "precursor_on_a_full_layer": {"Mo(110)": {"cell": "1.54 nm², with 140 atoms in the slab and its layer, 2×2 k-points and a cutoff of 510 eV", "doubts": ["Some of these results are doubtful; see the notes after them."], "whole_molecule": {"held_by": "the charge that it has traded with the surface, with hydrogen bonding of its Cl to an inhibitor's H", "shortest_distances_Å": {"its Cl to an inhibitor's H": 2.27}, "height_of_its_Mo_above_the_undisturbed_layer's_highest_heavy_atom_Å": 3.3, "bader_charge_of_the_bound_molecule_e": -0.88, "binding_energy_eV": {"r²SCAN+rVV10": -2.32, "rev-vdW-DF2": -1.84, "optB88-vdW": -2.09, "spread": "0.48 eV (21%)"}, "vibrations": "estimated", "desorption": {"log10_prefactor_per_second_at_400_C": 16.8, "log10_rate_constant_per_second": {"r²SCAN+rVV10": [-4.1, 0.6, 3.5], "rev-vdW-DF2": [0.5, 4.1, 6.4], "optB88-vdW": [-2.0, 2.3, 4.9], "spread": [4.6, 3.5, 2.9]}}}, "fastest_reaction_by_r²SCAN+rVV10_at_400_C": {"equation": "[C₆H₅N]H* + MoCl₅ → [C₆H₅N]MoCl₄* + HCl, where the inhibitor's group is in square brackets", "sort": "an attack at the inhibitor's own N–H", "lengths_at_its_top_Å": {"N–H, parting": 1.53, "H–Cl, forming": 1.43, "Mo–N, forming": 1.88}, "reaction_energy_with_the_by_product_in_the_gas_eV": {"r²SCAN+rVV10": -0.73, "rev-vdW-DF2": -0.54, "optB88-vdW": -0.74, "spread": "0.20 eV (27%)"}, "desorption_barrier_of_the_by_product_eV": {"r²SCAN+rVV10": 0.6, "rev-vdW-DF2": 0.57, "optB88-vdW": 0.63, "spread": "0.06 eV (10%)"}, "vibrations": "estimated", "log10_prefactor_per_second_at_400_C": 12.0}, "note_on_the_rates": "They take the molecule to wait as the bound ion, whose coverage isn't known. An empty site's rate, which is an upper limit, has a log10 of 2.3 at 400 °C in r²SCAN+rVV10.", "notes_on_the_results": {"doubts": ["The bound precursor is partly or wholly an ion, with no bond to the face or the layer. Such ions repel, so this binding holds only for about one to a cell, and doesn't show that they would fill the sites. No hybrid checked that transfer of charge, which semilocal functionals tend to overstate."]}}, "La₂O₃": {"note": "These take the layer as given, though r²SCAN+rVV10 doesn't show it to stay at 250 or 400 or 550 °C.", "cell": "1.20 nm², with 152 atoms in the slab and its layer, 1×1 k-points and a cutoff of 540 eV", "doubts": ["Some of these results are doubtful; see the notes after them."], "whole_molecule": {"held_by": "the charge that it has traded with the surface, with no bond or hydrogen bond, going by distances", "shortest_distances_Å": {"its Cl to an inhibitor's H": 2.63}, "height_of_its_Mo_above_the_undisturbed_layer's_highest_heavy_atom_Å": 1.2, "bader_charge_of_the_bound_molecule_e": -0.61, "binding_energy_eV": {"r²SCAN+rVV10": -1.07, "rev-vdW-DF2": -0.82, "optB88-vdW": -1.09, "HSE06-D3(BJ)": -1.26, "spread": "0.44 eV (41%)"}, "vibrations": "estimated", "desorption": {"log10_prefactor_per_second_at_400_C": 16.5, "log10_rate_constant_per_second": {"r²SCAN+rVV10": [7.7, 9.7, 10.9], "rev-vdW-DF2": [10.1, 11.5, 12.4], "optB88-vdW": [7.4, 9.4, 10.7], "HSE06-D3(BJ)": [5.7, 8.2, 9.7], "spread": [4.4, 3.3, 2.7]}}}, "other_reactions": [{"equation": "MoCl₅ → MoCl₄* + Cl*", "doubts": ["Some of these results are doubtful; see the notes after them."], "r²SCAN+rVV10": {"reaction_energy_eV": -0.85}, "notes_on_the_results": {"doubts": ["At 400 °C its product mostly falls back.", "Its saddle wasn't followed down to the reactants and the products.", "The search moved inhibitors by up to 2.1 Å across the face, and the energies include that. No barrier to those moves was calculated, so the layer may block more than this shows.", "The search drew one of the face's own O atoms 2.6 Å up in the products, and the energies include that. No barrier to that was calculated.", "Other bonds changed too, or an inhibitor was pushed up, and the energies include that."]}}], "notes_on_the_results": {"doubts": ["The bound precursor is partly or wholly an ion, with no bond to the face or the layer. Such ions repel, so this binding holds only for about one to a cell, and doesn't show that they would fill the sites."]}}}, "precursor_on_a_layer_with_one_molecule_missing": {"Mo(110)": {"cell": "1.54 nm², with 127 atoms in the slab and its layer, 2×2 k-points and a cutoff of 510 eV", "not_searched": ["No further reaction was searched, since in the learned potential the precursor reacts freely with the face itself."], "whole_molecule": {"held_by": "bonding of its Mo to the face's Mo and bonding of its Cl to the face's Mo", "shortest_distances_Å": {"its Cl to the face's Mo": 2.48, "its Mo to the face's Mo": 2.53}, "height_of_its_Mo_above_the_undisturbed_layer's_highest_heavy_atom_Å": -0.2, "bader_charge_of_the_bound_molecule_e": -2.05, "binding_energy_eV": {"r²SCAN+rVV10": -6.45, "rev-vdW-DF2": -5.9, "optB88-vdW": -5.85, "spread": "0.60 eV (9%)"}, "vibrations": "estimated", "desorption": {"log10_prefactor_per_second_at_400_C": 18.1, "log10_rate_constant_per_second": {"r²SCAN+rVV10": [-42.8, -29.2, -20.6], "rev-vdW-DF2": [-37.5, -25.1, -17.2], "optB88-vdW": [-37.0, -24.7, -16.9], "spread": [5.8, 4.5, 3.7]}}}, "fastest_reaction_by_r²SCAN+rVV10_at_400_C": {"equation": "MoCl₅ → MoCl₄* + Cl*", "doubts": ["Some of these results are doubtful; see the notes after them."], "sort": "scission of its Mo–Cl bond", "reaction_energy_eV": {"r²SCAN+rVV10": -6.49, "rev-vdW-DF2": -5.87, "optB88-vdW": -5.77, "spread": "0.72 eV (11%)"}, "vibrations": "from the clean face and estimated", "notes_on_the_results": {"doubts": ["No barrier was found on the path to its product, so its rate is an upper limit.", "That nothing hinders its way from the gas is the learned potential's finding alone."]}}}, "La₂O₃": {"note": "These take the layer as given, though r²SCAN+rVV10 doesn't show it to stay at 250 or 400 or 550 °C.", "cell": "1.20 nm², with 141 atoms in the slab and its layer, 1×1 k-points and a cutoff of 540 eV", "doubts": ["Some of these results are doubtful; see the notes after them."], "whole_molecule": {"held_by": "the charge that it has traded with the surface, with hydrogen bonding of its Cl to the face's H", "shortest_distances_Å": {"its Cl to the face's H": 2.3}, "height_of_its_Mo_above_the_undisturbed_layer's_highest_heavy_atom_Å": 0.0, "bader_charge_of_the_bound_molecule_e": -0.87, "binding_energy_eV": {"r²SCAN+rVV10": -1.53, "rev-vdW-DF2": -1.06, "optB88-vdW": -1.43, "HSE06-D3(BJ)": -1.84, "spread": "0.78 eV (51%)"}, "vibrations": "estimated", "desorption": {"log10_prefactor_per_second_at_400_C": 16.5, "log10_rate_constant_per_second": {"r²SCAN+rVV10": [3.2, 6.2, 8.0], "rev-vdW-DF2": [7.7, 9.7, 10.9], "optB88-vdW": [4.1, 6.9, 8.6], "HSE06-D3(BJ)": [0.2, 3.8, 6.1], "spread": [7.5, 5.9, 4.8]}}}, "other_reactions": [{"equation": "[C₆H₆N]* + MoCl₅ → Cl* + [C₆H₆N]MoCl₄, where the inhibitor's group is in square brackets", "doubts": ["Some of these results are doubtful; see the notes after them."], "r²SCAN+rVV10": {"reaction_energy_with_the_by_product_in_the_gas_eV": -1.39}, "notes_on_the_results": {"doubts": ["Other bonds changed too, or an inhibitor was pushed up, and the energies include that."]}}], "notes_on_the_results": {"doubts": ["The bound precursor is partly or wholly an ion, with no bond to the face or the layer. Such ions repel, so this binding holds only for about one to a cell, and doesn't show that they would fill the sites.", "D3's coefficients for Mo switch near these structures, by a step of about 0.10 eV for each such atom, so HSE06-D3(BJ)'s values are less sure."]}}}, "comparison": {"about": "These are calculated steps on ideal slabs, and no forecast of whether or where a film grows, even where the methods agree. A rule that we built on such steps called 22 of 50 published cases of selective deposition rightly (44%), where always saying “no selectivity” gets 25. What follows comes from the same states as the rates above. The precursor's uptake is how often an empty site gains it for at least a second. Where the bound molecule stays that long, every collision is assumed to count, less any that a calculated saddle before that state turns back. Otherwise it's the collisions times the chance of its likeliest reaction that leaves its central atom there. It has a range where a product can fall back or carry that atom off, or where the whole molecule, if it ignored its neighbours, would fill most sites but leaves within a second, as the further step that uses that state up takes a second or no time. Where r²SCAN+rVV10 has a by-product leave within that second, its calculated exit is the further step, and gives no range. By our own criterion the inhibitor stays where a lone molecule takes the layer's form within 100 s at 100 Pa, and then can't return to the gas within a second. A form that loses an H to a metal, or an acidic one to a bare metallic nitride's N or a metal's adsorbed O (whose hop to the metal is assumed), stays instead unless it's over 0.2 eV uphill in free energy, with that H adsorbed or gone as H₂ at 0.1 Pa, and always where we lack the H's energy. The layer is then taken to be complete, unless heat removes one of its molecules, or takes one over the top of a scission on a metal (other than a β hydrogen's), within a second, which may only thin it, and the precursor then has no rate. Nor has it where a form that wouldn't last crosses such a top, or loses one of two fragments other than H, sooner than it returns to the gas. Otherwise, where no form stays the surface is taken to be clean, though a few molecules may still break there, and where only another form does, whose layer wasn't calculated, the precursor has no rate. A layer is full by our own cut-off on what a further molecule gains, and a missing molecule's site is as it was before the inhibitor came. Further bonds, cross-links and reactions of a molecule's leftover ligands are left out, and only a few sorts of loss were searched. A form that has given off a by-product is assumed not to return, though on a hydroxylated oxide it might, by taking a neighbouring OH's proton.", "the_inhibitor's_fate": {"Mo(110)": {"note": "These leave out its decomposition, which has no calculated rate.", "r²SCAN+rVV10": ["stays unless it decomposes", "stays unless it decomposes", "stays unless it decomposes"], "rev-vdW-DF2": ["stays unless it decomposes", "stays unless it decomposes", "stays unless it decomposes"], "optB88-vdW": ["stays unless it decomposes", "stays unless it decomposes", "stays unless it decomposes"]}, "La₂O₃": {"r²SCAN+rVV10": ["thins or decomposes", "thins or decomposes", "thins or decomposes"], "rev-vdW-DF2": ["has no known fate (its layer's energies and a lone molecule's disagree)", "thins or decomposes", "thins or decomposes"], "optB88-vdW": ["thins or decomposes", "thins or decomposes", "thins or decomposes"], "HSE06-D3(BJ)": ["thins or decomposes", "thins or decomposes", "thins or decomposes"], "ωB97M-V": ["thins or decomposes", "thins or decomposes", "thins or decomposes"]}}, "log10_of_the_precursor's_uptake_on_Mo(110)_over_that_on_La₂O₃": {"without the inhibitor": {"r²SCAN+rVV10": [0.0, 0.0, 0.0], "rev-vdW-DF2": [0.0, 0.0, 0.0], "optB88-vdW": [0.0, 0.0, 0.0], "spread": [0.0, 0.0, 0.0]}}, "at_400_C": {"the inhibitor": "By r²SCAN+rVV10, on Mo(110) the inhibitor stays unless it decomposes, and on La₂O₃ it thins or decomposes. On Mo(110) no rate is given for the layer's loss by heat. On La₂O₃ heat removes a better-held molecule of the layer in very roughly 10^-8 s (C₆H₆N* + H* → aniline, +1.4 eV). What that leaves can differ from the calculated gap. The film's own surface is like Mo(110), so in this model further doses of the inhibitor would fare on the film as they do there.", "without the inhibitor": "By r²SCAN+rVV10, on Mo(110) the precursor binds by 6.8 eV and stays, and is assumed to be taken up at every collision, which is an upper limit, as any barrier on its way in is left out. On La₂O₃ the precursor binds by 4.5 eV and stays, and is assumed to be taken up at every collision, which is an upper limit, as any barrier on its way in is left out. On La₂O₃ the face has to rearrange to reach its bound state. Its calculated uptake is within tenfold on the two by all 3 methods. It's over 1 s⁻¹ on both by all 3 methods."}}}